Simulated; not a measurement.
{"formula": "BaFe12O19", "space_group": "P6_3/mmc", "property": "relaxed structure and ground state", "method": {"name": "BLYP", "program": "dft", "in_general": "The crystal is relaxed with density functional theory in a plane-wave PAW code, using BLYP, a GGA functional, with spin. DFT starts from a learned potential's guess (PET-MAD or PET-OMat) where that lies near the starting structure, and from the starting structure too where the guess goes far. A few collinear magnetic orders are tried wherever a moment survives, and the relaxation keeps the starting symmetry unless such an order lowers it. All this is at 0 K, for perfectly ordered crystals, without zero-point energy, spin–orbit coupling, a Hubbard U or long-range dispersion forces.", "caveats": ["The ground state's runs didn't search the filling of the open d or f shell, so a state of lower energy, perhaps with a gap, may have been missed."]}, "structure": {"cell": {"a": 5.94, "c": 23.578}, "sites": [["Ba", "2c", "1/3", "2/3", 0.25], ["Fe", "2a", 0, 0, 0], ["Fe", "2b", 0, 0, 0.25], ["Fe", "4f", "1/3", "2/3", 0.5258], ["Fe", "4f", "1/3", "2/3", 0.6895], ["Fe", "12k", 0.1692, 0.3384, 0.1081], ["O", "4e", 0, 0, 0.1506], ["O", "4f", "1/3", "2/3", 0.0552], ["O", "6h", 0.8182, 0.6364, 0.25], ["O", "12k", 0.159, 0.318, 0.5515], ["O", "12k", 0.5006, 0.0012, 0.1502]], "relaxed_in": "BLYP", "starting_structure": "a measured one from the Crystallography Open Database", "before_relaxation": {"space_group": "P6_3/mmc", "cell": {"a": 5.865, "c": 23.099}, "sites": [["Ba", "2c", "1/3", "2/3", 0.25], ["Fe", "2a", 0, 0, 0], ["Fe", "2b", 0, 0, 0.25], ["Fe", "4f", "1/3", "2/3", 0.528], ["Fe", "4f", "1/3", "2/3", 0.6897], ["Fe", "12k", 0.1666, 0.3332, 0.1083], ["O", "4e", 0, 0, 0.1519], ["O", "4f", "1/3", "2/3", 0.0555], ["O", "6h", 0.812, 0.624, 0.25], ["O", "12k", 0.159, 0.318, 0.5523], ["O", "12k", 0.5, 0, 0.1493]]}}, "values": {"volume_Å3_per_atom": 11.26, "density_g_per_cm3": 5.12, "formation_energy_eV_per_atom": -1.5, "band_gap_eV": 0.0, "magnetic_order": "ferrimagnetic", "net_spin_moment_μB_per_formula_unit": 19.95, "largest_atomic_spin_moment_μB": 3.56}, "measured": ["Measured at an unlisted temperature: a = 5.865 Å and c = 23.099 Å (Collomb et al., Journal of Magnetism and Magnetic Materials, 1986; COD 1008328). The relaxed volume is 4.7% larger. In the measured cell, the relaxed fractional coordinates put every atom within 0.07 Å of its measured place."], "notes_on_the_results": {"notes": ["Relaxed BaFe₁₂O₁₉: space group P6_3/mmc, 64 atoms in the primitive cell, 11.26 Å³ per atom, 5.12 g/cm³", "Neighbours: Ba has 12 O (6 at 2.92 and 6 at 2.97 Å) [BaO₁₂ anticuboctahedron]. Fe1 and Fe4 have 6 O at 1.94 to 2.11 Å [FeO₆ octahedron, angles 79 to 99°]. Fe2 has 5 O (3 at 1.87 and 2 at 2.34 Å) [distorted FeO₅ trigonal bipyramid]. Fe3 has 4 O (3 at 1.89 and 1 at 1.91 Å) [FeO₄ tetrahedron]. Fe5 has 6 O at 1.97 to 2.16 Å [FeO₆ octahedron, angles 82 to 98°]. O1 has 4 Fe (3 at 2.01 and 1 at 2.34 Å). O2 and O4 have 4 Fe at 1.89 to 2.16 Å. O3 has 3 Fe (1 at 1.87 and 2 at 2.11 Å) and 2 Ba at 2.97 Å. O5 has 3 Fe (1 at 1.94 and 2 at 1.97 Å) and 1 Ba at 2.92 Å. The shortest Fe–Fe distance is 2.85 Å and Ba–Fe 3.43 Å.", "Formation energy: −1.500 eV per atom, from bcc Ba (space group Im-3m), ferromagnetic bcc Fe (space group Im-3m) and O₂ molecules.", "Magnetism: ferrimagnetic, with a net moment of 19.95 μB per formula unit (μ₀M = 0.645 T). Spins are parallel out to 3.09 Å, and opposed in all of the Fe1–Fe3 pairs at 3.48 Å and in all of the Fe4–Fe5 pairs at 3.54 Å. The moments within atomic spheres, whose radii are about 0.4 of each atom's shortest bond and so grow with it, are Fe1 3.56, Fe2 3.25, Fe3 −3.18, Fe4 −3.11, Fe5 3.52, O1 0.43, O2 0.13, O3 0.09, O4 0.10, O5 0.19 μB.", "This is the lowest state found from 109 collinear starts. On one structure close to the final one, rougher runs with fewer k-points give the states these energies in meV per Fe, by the share of pairs that are opposed: this order (none of Fe4–Fe4 at 2.85 Å, none of Fe1–Fe5 at 3.09 Å, all of Fe1–Fe3 at 3.48 Å, all of Fe4–Fe5 at 3.54 Å and all of Fe2–Fe4 at 3.71 Å), −204; all of Fe4–Fe4 at 2.85 Å, none of Fe1–Fe5 at 3.09 Å, all of Fe1–Fe3 at 3.48 Å, all of Fe4–Fe5 at 3.54 Å and half of Fe2–Fe4 at 3.71 Å, −183; half of Fe4–Fe4 at 2.85 Å, all of Fe1–Fe5 at 3.09 Å, none of Fe1–Fe3 at 3.48 Å, all of Fe4–Fe5 at 3.54 Å and 1/4 of Fe2–Fe4 at 3.71 Å, −107; none of Fe4–Fe4 at 2.85 Å, none of Fe1–Fe5 at 3.09 Å, none of Fe1–Fe3 at 3.48 Å, all of Fe4–Fe5 at 3.54 Å and all of Fe2–Fe4 at 3.71 Å, 0. With each relaxed and with the full k-points, this state lies 152 meV per Fe below parallel spins. The list leaves out further states, from −95 up.", "In the relaxed state with parallel spins, an ion's moment is under half of its size here, so that difference isn't a coupling of the spins, and isn't counted as one.", "Band gap (BLYP): none, as the valence and conduction bands overlap, by at least 0.03 eV. The density of states at the Fermi level, averaged over about 0.1 eV, is 0.14 per eV per atom. Its spin polarisation is 1%, in favour of the majority spin. It is on the verge of being a half-metal, and isn't counted as one: the majority spin has a gap of 0.64 eV, with the Fermi level within 0.05 eV of its lower edge."]}, "run_times": {"this_calculation": ["The learned potential PET-OMat, first guess at the structure, which DFT may not use (64 atoms): 13 s on 4 vCPUs (Intel Xeon).", "BLYP single point, 2 runs (64 atoms): 31 s (50 k-points, light settings) and 59 s (16 k-points, spin-polarised) on 4 vCPUs (AMD EPYC).", "BLYP single point, 101 runs (spin-polarised): from 19 s to 6.3 min (both of those: 64 atoms, 50 k-points, light settings) on 16 vCPUs, summing to 2.3 h.", "BLYP relaxation, 11 runs (64 atoms, spin-polarised): from 69 s (98 k-points, 7 steps) to 23 min (98 k-points, 13 steps) on 16 vCPUs, summing to 70 min.", "BLYP single point, 10 runs (64 atoms, 50 k-points, spin-polarised, light settings): 52 s to 9.6 min each on 32 vCPUs (AMD EPYC), summing to 64 min.", "BLYP single point, 3 runs (64 atoms, spin-polarised): from 90 s (50 k-points, light settings) to 14 min (16 k-points) on 16 vCPUs, summing to 18 min.", "BLYP single point, with its SCF unconverged, 5 runs (64 atoms, 50 k-points, spin-polarised, light settings): 2.5 to 5.3 min each on 16 vCPUs, summing to 19 min.", "BLYP single point, with its SCF unconverged (64 atoms, 16 k-points, spin-polarised): 5.5 min on 4 vCPUs (AMD EPYC).", "BLYP relaxation, 2 runs (64 atoms, 98 k-points, spin-polarised): 11 min (7 steps) and 14 min (10 steps) on 16 vCPUs (AMD EPYC).", "BLYP single point with band energies, 3 runs (64 atoms, 243 k-points, spin-polarised): from 64 s (bands at 13 k-points) to 94 s (bands at 56 k-points) on 16 vCPUs (AMD EPYC), summing to 4.1 min.", "Together these used 108 vCPU-hours."]}}